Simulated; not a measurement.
{"film": "amorphous In–Ga oxide (In:Ga = 1:1)", "defect": "one added H", "method": "Plane-wave PAW DFT in VASP 6.6.1, with the potentials In_d, Ga_d_GW, Zn, O and H, at 450 eV, in a periodic amorphous cell of about 72 metal atoms, made self-consistent at the one k-point (¼, ¼, ¼). Each run begins with a rough one in PBEsol, which in a charged cell gives a BRMIX warning, as it starts from neutral atoms. Every run is a single point at a structure that r²SCAN relaxed in our DFT code, in a cell that a learned potential had quenched. A defect's structure is a minimum from a search about one site. It needn't be the lowest there, nor its charge the stable one. The cell has one defect for about 100 O, and a uniform background cancels any charge. Its O are matched to the perfect film's by the least movement, which also names any vacant site, and a distance from the defect is from the nearest of that site and its H. r²SCAN and LAK are meta-GGAs, and HSE06 is a screened hybrid. A shift is a core electron's binding energy, as XPS sees it, less its element's mean in the perfect cell. An initial-state shift has no hole, and is that of the depth of r²SCAN's 1s level, for the metals too. A shift with the hole comes from the cost in total energy of taking an electron from one atom's O 1s, In 3d, Ga 2p or Zn 2p shell and out of the cell, while the valence electrons relax, without spin, and the atoms and the other core electrons are held. That cost less the 1s level's depth is set against its mean over eight O, or two atoms of that metal, drawn at random from the perfect cell, and the difference is added to the initial-state shift. A defect's cell is aligned with the perfect one on the levels of the half of the atoms that lie furthest from the defect. The atoms described are any hydroxyl's O, the nearest metal to any H on metal and, where electrons are trapped, the nearby metal or pair of metals whose spheres gain most s electrons in r²SCAN. Beside an H, those must also match the metals that hold the electrons in our DFT code. If that leaves no O or no metal, the most changed one is added, which is that within 4 Å whose 1s level the defect moves most, up or down. In, Ga and Zn count as bonded to O within 2.65, 2.35 and 2.5 Å, and to H within 2.45, 2.2 and 2.25, and H to O within 1.3.", "film's_making": "The film is modelled by 8 cubic, periodic and stoichiometric cells of 180 atoms, with no surface and no hydrogen of their own. A learned potential cooled each from a melt, at 10 K/ps from 1,900 to 700 K, at no pressure. r²SCAN relaxed the cells to zero pressure, though a cube keeps a shear stress of about 1 GPa, and aged them: it put a vacancy (neutral, and +2) or a proton at each O, or a hydride beside each metal atom, relaxed, undid that and relaxed again, and kept any form that was over 0.04 eV lower with no O–O or metal–metal bond. A wider search can still find lower ones. A sputtered or ALD film isn't made so, and its structure may differ.", "known_errors": "An initial-state shift can have the wrong sign beside a defect: in our first 450 or so defects, r²SCAN's hole added 0.4 to 1.0 eV at a hydroxyl, and took 0.3 to 1.0 eV from a metal with trapped electrons, 0.2 ± 0.1 from a hydride's metal and 0.1 ± 0.2 from an O beside a vacancy. Beside a charged defect that was alone, with no free carriers, the shifts would be roughly 0.2 eV higher for each positive charge and lower for each negative one, which can be 100% of them, and that isn't added. The few drawn atoms leave the zero of the shifts with a hole unsure by about 0.04 eV, or 8% of a shift of 0.5 eV. In five defects' cells, a cutoff of 600 eV or four k-points moved r²SCAN's shifts by at most 0.01 eV, or 2% of their mean size. Between gases, such shifts were within about 5% of those of PySCF with all electrons, though each metal had only two or three gases. No larger cell was tried, and no second code has repeated a film.", "lab_check": "Against hydroxyls' measured O 1s shifts in eight crystalline hydroxides and oxyhydroxides, r²SCAN's were 14% (0.16 eV) off on average, mostly too small, which passes our bar of 25%. LAK's and HSE06's were 12% off. In amorphous InGaZnO₄, ZnGa₂O₄ and ZnAl₂O₄, seven separations of O 1s from a metal's line, less the same in that metal's own oxide, were 92% (0.23 eV) off in r²SCAN, which misses that bar, though the sources themselves scatter by 0.1 to 0.3 eV. The shifts of metal–metal bonds in GaSe and InSe had the right sign and were 33% too small, but are too few for a test. No shift at a vacancy or a hydride was checked.", "series": "XPS shifts: added H atoms in amorphous In–Ga oxide (In:Ga = 1:1)", "cell": {"name": "cell 6, site 122", "atoms_with_no_defect": "In36 Ga36 O108", "side_Å": 13.23, "film's_density_g/cm³": 6.02}, "charge": "+1", "hydrogen_is": "a hydroxyl", "atoms_within_4_Å_of_the_defect_or_described_below,_by_their_numbers_in_this_cell,_xyz_in_Å": "H 180: 0.00 0.00 0.00; O 101: -0.59 0.49 0.61; O 93: 0.77 -1.66 -1.06; Ga 39: -0.82 -0.96 2.19; In 2: -1.63 2.03 -0.48; O 83: -1.09 -2.31 0.95; O 175: 1.84 0.85 -2.02; O 178: 0.75 -0.16 2.81; In 3: 0.49 1.99 2.07; O 122: 2.30 1.54 1.13; Ga 46: 2.18 -0.96 -2.02; Ga 48: -0.57 -2.53 -1.94; O 163: -2.45 0.85 -1.96; O 87: -0.08 3.29 0.32; Ga 51: 0.54 -3.26 0.52; O 88: 1.86 -2.38 1.47; In 30: 2.79 -0.49 1.92; O 133: 3.52 -0.63 -0.71; O 170: -3.63 -0.60 0.36; O 162: -2.21 -0.03 2.98; In 0: 3.38 1.56 -0.65; O 116: -3.03 2.14 1.14; O 109: -2.36 -2.27 -2.26", "atoms": [{"line": "O 1s of atom 101", "is": "a hydroxyl's O", "neighbours_(and_how_many_O_each_metal_has)": "Ga at 2.15 Å (5 O), In at 2.16 Å (5 O), In at 2.35 Å (6 O); H at 0.979 Å", "from_the_defect_Å": 0.98, "in_the_perfect_film": "Ga at 1.91 Å (5 O), In at 2.04 Å (5 O), In at 2.13 Å (6 O)", "moved_from_there_Å": 0.28, "initial-state_shift_in_r²SCAN_eV": 0.77, "of_which_the_change_from_the_perfect_film_eV": 1.57, "shift_with_the_hole_eV": {"r²SCAN": 1.35, "LAK": 1.46, "HSE06": 1.35}}, {"line": "Ga 2p of atom 39", "is": "the most changed metal within 4 Å", "neighbours": "O at 1.85, 1.86, 1.86, 2.04 and 2.15 Å; nearest metal Ga at 2.94 Å", "from_the_defect_Å": 2.53, "in_the_perfect_film": "O at 1.86, 1.88, 1.90, 1.91 and 2.25 Å; nearest metal Ga at 3.03 Å", "moved_from_there_Å": 0.22, "initial-state_shift_in_r²SCAN_eV": -0.02, "of_which_the_change_from_the_perfect_film_eV": 0.39, "shift_with_the_hole_eV": {"r²SCAN": 0.01, "LAK": -0.01, "HSE06": 0.0}}], "other_atoms_within_4_Å": {"columns": "the atom (and its neighbours), its distance from the defect in Å, its initial-state shift in r²SCAN, and the change in that from the perfect film, in eV", "rows": ["O 93 (Ga3) 2.11 -0.10 0.09", "In 2 (5 O) 2.65 0.16 0.22", "O 83 (Ga3) 2.73 -0.32 0.17", "O 175 (InGa2) 2.86 -0.45 0.01", "O 178 (In2Ga2) 2.91 -0.14 0.26", "In 3 (6 O) 2.91 0.06 0.37", "O 122 (In3Ga) 2.99 0.01 0.10", "Ga 46 (4 O) 3.12 -0.03 0.03", "Ga 48 (4 O) 3.24 -0.16 -0.01", "O 163 (In2Ga) 3.25 0.29 0.01", "O 87 (In2Ga, was In3Ga) 3.31 0.37 0.11", "Ga 51 (6 O) 3.34 -0.12 0.15", "O 88 (InGa2) 3.36 -0.30 0.14", "In 30 (6 O) 3.43 -0.03 0.05", "O 133 (In2Ga) 3.64 0.22 0.01", "O 170 (InGa2) 3.70 -0.41 0.02", "O 162 (InGa2) 3.71 -0.03 0.14", "In 0 (5 O) 3.78 0.22 0.02", "O 116 (InGa2) 3.89 0.42 0.18", "O 109 (InGa2) 3.98 0.16 0.04"]}, "initial-state_shifts_in_r²SCAN_of_the_cell's_107_O_other_than_a_hydroxyl's": {"mean_change_from_the_perfect_film_of_the_13_within_4_Å_eV": 0.1, "greatest_eV": {"here": 1.18, "at_the_same_sites_in_the_perfect_film": 1.15}, "number_over_+0.8_eV": {"here": 1, "at_the_same_sites_in_the_perfect_film": 1}}, "rough_addition_to_the_shifts_beside_the_defect_if_it_were_alone,_with_no_background_or_free_carriers,_as_a_point_charge_in_the_film's_calculated_static_permittivity_eV": 0.2, "mean_seconds_for_one_hole_on_16_vCPUs,_with_the_last_two_starting_from_r²SCAN's_orbitals": {"the start in PBEsol": 180, "r²SCAN": 292, "LAK": 394, "HSE06": 1855}, "run_times": ["r²SCAN ground state, with core levels and field gradients, in VASP, 2 runs (180 to 181 atoms): 471 to 664 s each on 16 vCPUs (AMD EPYC, Intel Xeon).", "single points with a core hole in r²SCAN, then LAK, then HSE06, in VASP, 2 runs (181 atoms): 2,563 to 2,881 s each on 16 vCPUs (Intel Xeon).", "LAK ground state, with core levels and field gradients, in VASP (181 atoms): 779 s on 16 vCPUs (AMD EPYC).", "HSE06 ground state, with core levels and field gradients, in VASP (181 atoms): 2,940 s on 16 vCPUs (Intel Xeon)."]}